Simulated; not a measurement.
{"formula": "Sr2CoRuO6", "space_group": "C2/m", "property": "Bader charges", "method": {"name": "r²SCAN+U (U = 2.3 eV on Co), with Bader's analysis of the density", "program": "our DFT code", "known_error": "In our tests on over 100 crystals, our DFT code's and VASP's mean charges of an element differed by 0.01 e in the median, and by about 0.3 e at most, in perchlorates, where our DFT code's match a calculation with all the electrons."}, "notes": ["Sites are numbered by element in the order of the structure's list, and are given only where an element's atoms differ by 0.05 e or more.", "A Bader charge is not an oxidation state: in a salt it's usually smaller, and in an alloy it also counts how the atoms share the space.", "Our own script averages the atoms' charges, and gives any maximum of the density on a bond between two like atoms of a non-metal or metalloid to those atoms.", "The remaining notes are on the crystal's structure and ground state.", "A non-collinear magnetic order, of which none was calculated, may be lower.", "r²SCAN+U can choose the wrong magnetic order, or give one to a crystal that really has none.", "With a U, an order of the d orbitals can distort a crystal far more than it really does."], "caution": "The crystal's structure or ground state is in some doubt; see the notes after the results.", "structure": {"cell": {"a": 7.563, "b": 8.01, "c": 5.456, "beta": 133.59}, "sites": [["Sr", "4g", 0, 0.2493, 0], ["Co", "2c", 0, 0, 0.5], ["Ru", "2d", 0, 0.5, 0.5], ["O", "4h", 0, 0.2575, 0.5], ["O", "4i", 0.2135, 0, 0.4365], ["O", "4i", 0.2884, 0, 0.0131]], "relaxed_in": "r²SCAN+U (U = 2.3 eV on Co)", "starting_structure": "a calculated one from the Materials Project"}, "values": {"mean_charges_e": {"Sr": 1.64, "Co": 1.75, "Ru": 2.11, "O": -1.19}, "charges_of_unlike_sites_e": {"O1": -1.21, "O2": -1.16, "O3": -1.2}, "mean_basin_volumes_Å3": {"Sr": 15.4, "Co": 7.4, "Ru": 9.5, "O": 12.0}}, "ground_state": {"method": "r²SCAN+U", "program": "our DFT code", "energy_above_hull_meV_per_atom": 0, "magnetic_order": "antiferromagnetic", "kind_of_order_is_decided_in_this_method": false}, "notes_on_the_results": {"notes": ["The remaining notes are on the crystal's structure and ground state.", "The crystal's relaxation began in space group R-3 with 10 atoms in the primitive cell, and didn't keep that symmetry.", "The crystal has moments on Ru, which has no U, and in our tests on such compounds the gap in r²SCAN+U was typically a third of HSE06's.", "The ground state leaves out spin–orbit coupling, which is strong on Ru, and can change or remove the moments, and with them the order and any gap."]}, "run_times": {"this_property": ["Our DFT code, r²SCAN+U single point with Bader charges (20 atoms, 216 k-points, spin-polarised): 77 s on 16 vCPUs (AMD EPYC)."]}}